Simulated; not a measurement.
{"formula": "Ba2Nb6O15(TeO3)2", "space_group": "C2/m", "property": "electric field gradients and quadrupole couplings", "method": {"name": "r²SCAN", "program": "dft", "known_error": "In our tests on 74 crystals, 83 quadrupole couplings of various elements lay typically 10% from the measured ones, and within 25% four times in five, though small ones can be far off."}, "notes": ["The gradients are for atoms at rest. Vzz is the tensor's principal value of largest size. A coupling is the size of eQVzz/h, for the isotope's tabulated quadrupole moment Q (Stone, IAEA, INDC(NDS)-0833, 2021). A site's number counts its element's sites in the structure's order.", "Spin–orbit coupling is left out, which can move the gradients at and beside Te. In our tests it moved some heavy elements' by next to nothing, and Bi's in Bi₂Se₃ by over half.", "The remaining notes are on the crystal's structure and ground state.", "The gap in r²SCAN is typically 20 to 30% too narrow, by our tests."], "caution": "Some of these results are doubtful; see the notes after them.", "values": {"sites": {"Ba": {"Vzz_1e21_V_per_m2": 10.2, "asymmetry": 0.04, "isotope": "137Ba", "quadrupole_coupling_size_MHz": 58.2, "highest_NQR_line_MHz": 29.1}, "Nb1": {"Vzz_1e21_V_per_m2": -2.1, "asymmetry": 0.35, "Vzz_axis": "at 19° to its shortest bond (to O)", "isotope": "93Nb", "quadrupole_coupling_size_MHz": 16.3, "highest_NQR_line_MHz": 2.68}, "Nb2": {"Vzz_1e21_V_per_m2": 4.81, "asymmetry": 0.08, "Vzz_axis": "at 51° to its shortest bond (to O)", "isotope": "93Nb", "quadrupole_coupling_size_MHz": 37.2, "highest_NQR_line_MHz": 6.2}, "Nb3": {"Vzz_1e21_V_per_m2": -1.71, "asymmetry": 0.36, "Vzz_axis": "along b", "isotope": "93Nb", "quadrupole_coupling_size_MHz": 13.3, "highest_NQR_line_MHz": 2.19}, "Te": {"Vzz_1e21_V_per_m2": -47.9, "asymmetry": 0.04}, "O1": {"Vzz_1e21_V_per_m2": 1.32, "asymmetry": 0.37, "isotope": "17O", "quadrupole_coupling_size_MHz": 0.818, "highest_NQR_line_MHz": 0.239}, "O2": {"Vzz_1e21_V_per_m2": -1.5, "asymmetry": 0.57, "isotope": "17O", "quadrupole_coupling_size_MHz": 0.931, "highest_NQR_line_MHz": 0.265}, "O3": {"Vzz_1e21_V_per_m2": 2.82, "asymmetry": 0.61, "isotope": "17O", "quadrupole_coupling_size_MHz": 1.75, "highest_NQR_line_MHz": 0.493}, "O4": {"Vzz_1e21_V_per_m2": 10.0, "asymmetry": 0.05, "isotope": "17O", "quadrupole_coupling_size_MHz": 6.2, "highest_NQR_line_MHz": 1.86}, "O5": {"Vzz_1e21_V_per_m2": 1.28, "asymmetry": 0.35, "isotope": "17O", "quadrupole_coupling_size_MHz": 0.789, "highest_NQR_line_MHz": 0.231}, "O6": {"Vzz_1e21_V_per_m2": 1.78, "asymmetry": 0.82, "isotope": "17O", "quadrupole_coupling_size_MHz": 1.1, "highest_NQR_line_MHz": 0.3}, "O7": {"Vzz_1e21_V_per_m2": 1.08, "asymmetry": 0.39, "isotope": "17O", "quadrupole_coupling_size_MHz": 0.669, "highest_NQR_line_MHz": 0.195}, "O8": {"Vzz_1e21_V_per_m2": 10.1, "asymmetry": 0.21, "isotope": "17O", "quadrupole_coupling_size_MHz": 6.24, "highest_NQR_line_MHz": 1.86}}}, "structure": {"cell": {"a": 16.757, "b": 5.705, "c": 9.645, "beta": 96.78}, "sites": [["Ba", "4i", 0.1393, 0, 0.5285], ["Nb", "4i", 0.0982, 0, 0.9155], ["Nb", "4i", 0.3234, 0, 0.8308], ["Nb", "4i", 0.4808, 0, 0.3369], ["Te", "4i", 0.2746, 0, 0.2493], ["O", "2a", 0, 0, 0], ["O", "4h", 0, 0.2788, 0.5], ["O", "4i", 0.2095, 0, 0.8496], ["O", "4i", 0.358, 0, 0.3975], ["O", "4i", 0.4183, 0, 0.7209], ["O", "8j", 0.0659, 0.2408, 0.7788], ["O", "8j", 0.145, 0.2489, 0.0535], ["O", "8j", 0.2183, 0.2407, 0.331]], "relaxed_in": "r²SCAN", "starting_structure": "a measured one from the Crystallography Open Database"}, "ground_state": {"method": "r²SCAN", "program": "dft", "energy_above_hull_meV_per_atom": 0, "magnetic_order": "none"}, "notes_on_the_results": {"notes": ["By Löwdin's projections, Nb1's d orbitals hold 2.96 electrons, and dxy + dx²−y² − (dxz + dyz)/2 − dz² is −0.04, with z along the axis of Vzz; Nb2's d orbitals hold 3.01 electrons, and dxy + dx²−y² − (dxz + dyz)/2 − dz² is +0.06, with z along the axis of Vzz; Nb3's d orbitals hold 3.01 electrons, and dxy + dx²−y² − (dxz + dyz)/2 − dz² is +0.03, with z along the axis of Vzz. These counts move charge from anions to cations, so they compare only between sites with like neighbours, and to about 0.03 electron. A positive imbalance makes Vzz more positive, but uneven p orbitals, which aren't counted, often outweigh it.", "Where the asymmetry is near 1, Vzz's sign and axis say little."]}, "run_times": {"this_property": ["r²SCAN single point with electric field gradients (31 atoms, 96 k-points): 19 s on 16 vCPUs (AMD EPYC).", "r²SCAN single point (31 atoms, 96 k-points): 24 s on 16 vCPUs (AMD EPYC).", "Together these used 11 vCPU-minutes."]}}